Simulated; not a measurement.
{"formula": "Ca4Mg3In2", "space_group": "P-3m1", "property": "optical response and colour of a metal", "method": {"name": "r²SCAN", "program": "dft", "known_error": "In our tests on 21 metals, its reflectance near 633 nm missed the measured one by 4 percentage points in the median, but by 19 to 28 in copper, TiN and AuAl₂, and in an earlier test by 38 in VN."}, "notes": ["The spectrum is that of independent particles, without local fields or spin–orbit coupling. The free electrons' damping isn't calculated, but taken as 0.1 eV. The transitions between bands are smeared by 0.1 eV, and their lifetimes, which would smooth peaks and dips, are left out.", "A reflectance is a flat surface's at normal incidence, and the colour is that of its mirror reflection in daylight. They and ε are means over polarisations. The film is free-standing and has that mean ε, and the sunlight is AM1.5G. The sphere is far smaller than the wavelength, and a value for a range is a mean over photon energy.", "The lowest plasmon is taken as the first energy at which ε₁ rises through zero with an ε₂ under 2, or under 5 if that zero is sharp. The strongest peak of energy loss can lie far higher. Over 8 eV ε₁ often grazes zero, so the plasmon can be many eV wide, and another zero could have counted. Its energy hasn't been tested against measurement."], "structure": {"cell": {"a": 5.41, "c": 10.366}, "sites": [["Ca", "2c", 0, 0, 0.3244], ["Ca", "2d", "1/3", "2/3", 0.124], ["Mg", "1a", 0, 0, 0], ["Mg", "2d", "1/3", "2/3", 0.5148], ["In", "2d", "1/3", "2/3", 0.8088]], "relaxed_in": "r²SCAN", "starting_structure": "a calculated one from the Alexandria database"}, "values": {"unscreened_plasma_energy_of_free_electrons_eV": 3.37, "least_unscreened_plasma_energy_over_polarisations_eV": 3.13, "polarisation_of_plasmon_and_onset": "along c", "lowest_plasmon_eV": 10.31, "interband_onset_eV": null, "reflectance_percent": {"450 nm": 60, "550 nm": 59, "633 nm": 60, "650 nm": 61}, "permittivity_at_633_nm": {"ε1": -7.6, "ε2": 13}, "interband_ε2": {"0.5 eV": 59, "0.75 eV": 50, "1 eV": 38, "1.25 eV": 27, "1.5 eV": 20, "2 eV": 13, "3 eV": 7.6, "5 eV": 3.1}, "plasmonic_quality_−ε1/ε2_at_633_nm": 0.58, "colour_CIELAB": {"L*": 81, "a*": 1, "b*": 0, "C*": 1}, "sunlight_absorbed_by_an_opaque_piece_percent": 35, "daylight_through_a_10_nm_film_percent": 34, "width_of_hyperbolic_range_eV": 0.0, "absorption_of_a_small_sphere_in_water_um2_per_um3": {"400 to 700 nm": 24, "700 to 1350 nm": 5.5}, "mean_interband_ε2_from_800_to_2500_nm": 36}, "ground_state": {"method": "r²SCAN", "program": "dft", "energy_above_hull_meV_per_atom": 51, "magnetic_order": "none"}, "notes_on_the_results": {"notes": ["The free electrons' plasma energy is 3.37 eV (3.1 across c and 3.8 along c). The plasmon is given for light polarised along c, where the crystal conducts best. With the transitions between bands, the lowest plasmon lies at 10.31 eV, where that polarisation's ε₁ rises through zero and ε₂, with the free electrons' part, is 0.25.", "For light polarised along c, the ε₂ of the transitions between bands is already over 1 at 0.3 eV, the lowest energy that is looked at, so no onset is given. A clear window, in which it stays under 1 just above the plasmon, is looked for only where the plasmon lies under 5 eV.", "At 633 nm, by axis, ε is −4.9 + 12i across c and −13 + 14i along c. Depending on the polarisation, it reflects 55% across c and 70% along c, a contrast of 15 points.", "The absorption of a small sphere of it in water has no strong, clear peak between 0.5 and 5 eV, but rises to 147 μm² per μm³ by 5 eV. The sphere's plasmon needs ε₁ near −3.5 and a small ε₂."]}, "run_times": {"this_property": ["r²SCAN single point with independent-particle optics (9 atoms, 288 k-points, 141 bands, k·p interpolation between the k-points): 1.8 min on 4 vCPUs (Intel Xeon)."]}}